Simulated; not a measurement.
{"formula": "V5W5Mo2", "space_group": "C2/m", "property": "orbital make-up of the electronic states", "method": {"name": "r²SCAN, with Löwdin's projections of the states", "program": "our DFT code", "known_error": "In our tests on 61 crystals, our DFT code and VASP agreed within 0.05 eV on a centre and 1 point on a share nine times in ten, but another choice of orbitals often changes a share by 10 to 60% of itself, and typically moves a centre by 0.1 eV, or by 0.3 for an early metal's d and 0.7 for a metal's p."}, "notes": ["Our DFT code projects the states on free atoms' orbitals, made orthogonal by Löwdin's method, and our own script averages over energy, so counts and shares are approximate.", "A shell's centre is the mean energy of the middle 80% of its filled states, over all its element's atoms, and its marks are the means around their 10% and 90% points. Its count includes its share of the bonds, so a formally empty shell has one too.", "Energies are from the Fermi level, and states are counted down to −17 eV. A shell may have gaps between its marks, so its centre is a mean and needn't be a level. Weight in a distant band can pull a mark far out, and the centre too.", "Densities of states are of both spins, and are converged to about 5%, except beside narrow peaks and in dips. Those at the Fermi level are averaged over about 0.1 eV, so beside a steep edge they take in its tail.", "The rest of the states lies in shells that aren't named, such as most elements' outer s, or in no orbital, as between the atoms. Most metals' empty p shells aren't projected on, so their neighbours' counts and shares take in part of that weight.", "These states are calculated without spin–orbit coupling, which would split W 5d."], "structure": {"cell": {"a": 9.272, "b": 4.355, "c": 9.295, "beta": 109.64}, "sites": [["V", "2a", 0, 0, 0], ["V", "4i", 0.1665, 0, 0.5002], ["V", "4i", 0.2525, 0, 0.2534], ["W", "2d", 0, 0.5, 0.5], ["W", "4i", 0.3328, 0, 0.9981], ["W", "4i", 0.4142, 0, 0.7474], ["Mo", "4i", 0.0817, 0, 0.7482]], "relaxed_in": "r²SCAN", "starting_structure": "a calculated one from the Alexandria database"}, "values": {"filled_shells": {"V 3d": {"electrons_per_atom": 3.9, "centre_eV": -1.55, "lower_mark_eV": -3.7, "upper_mark_eV": -0.3}, "W 5d": {"electrons_per_atom": 5.0, "centre_eV": -2.48, "lower_mark_eV": -4.3, "upper_mark_eV": -0.8}, "Mo 4d": {"electrons_per_atom": 5.3, "centre_eV": -2.4, "lower_mark_eV": -4.4, "upper_mark_eV": -0.7}}, "states_at_the_fermi_level_per_eV_per_atom": 0.61, "mean_states_per_eV_per_atom_in_ranges_from_the_fermi_level": {"−1.5 to 0 eV": 1.27, "−0.3 to 0 eV": 0.83, "0 to 0.3 eV": 0.51, "0 to 1.5 eV": 0.57}, "shares_at_the_fermi_level_percent": {"V 3d": 51, "W 5d": 21, "Mo 4d": 9, "the rest": 19}, "states_at_the_fermi_level_per_eV_per_atom_of_its_element": {"V 3d": 0.75, "W 5d": 0.31, "Mo 4d": 0.32}}, "ground_state": {"method": "r²SCAN", "program": "our DFT code", "energy_above_hull_meV_per_atom": 10, "magnetic_order": "none"}, "notes_on_the_results": {"notes": ["Within 1.5 eV of the Fermi level the density of states, per eV and atom and averaged over about 0.1 eV, is highest (1.66) at −0.85 eV. It stays above half of that from −2.68 to −0.18 eV, which reaches beyond those 1.5 eV. Within 1.5 eV of the Fermi level it is lowest (0.41) at +0.35 eV."]}, "run_times": {"this_property": ["Our DFT code, r²SCAN single point with density of states (12 atoms, 10×10×10 k-mesh, 17×17×17 k-mesh for the density of states): 2.6 min on 16 vCPUs (AMD EPYC)."]}}